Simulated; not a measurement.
{"formula": "Na2NpSnS4", "space_group": "P2/m", "property": "Mössbauer parameters", "of": {"nucleus": "119Sn"}, "method": {"name": "r²SCAN", "program": "dft", "known_error": "In our tests its isomer shifts missed 27 measured ones by 0.12 mm/s on average, and its splittings were typically a quarter off, and too large for tin(II)."}, "notes": ["The parameters are for atoms at rest. Velocities are for the γ ray of 23.87 keV. The splitting has the sign of eQVzz, for the excited level's tabulated quadrupole moment Q of −132 mb (Stone, IAEA, INDC(NDS)-0833, 2021).", "The hyperfine field rests on the calculated magnetic order, leaves out its orbital and dipolar parts, and isn't given as a value. At Sb in Pd₂MnSb it was 15% too large (Phys. Rev. C 13, OSTI 7362589).", "The isomer shift is against CaSnO₃ or SnO₂, from the density at the nucleus by a straight line that is fitted to the measured shifts of 27 sites. How well it ranks similar crystals hasn't been tested.", "Spin–orbit coupling is left out, which can move the gradients at and beside Np and Sn. In our tests it moved some heavy elements' by next to nothing, and Bi's in Bi₂Se₃ by over half.", "The gradients are those of the magnetic state, whose order, uneven filling of the orbitals or slight distortion can give a site a gradient or an asymmetry that the structure's symmetry forbids.", "The remaining notes are on the crystal's structure and ground state.", "A partly filled 5f shell has several states in r²SCAN, and a calculation can end in one that is up to 0.1 eV per atom above the lowest, with another gap and another ranking of the magnetic orders.", "The ground state's moments on neptunium are the spins alone, without the orbital moments that spin–orbit coupling brings. The real moments on neptunium, and their order, may be quite different, or they may vanish.", "r²SCAN puts the filled 5f levels of neptunium too high and the empty ones too low, so the real gap may be much wider than r²SCAN's.", "r²SCAN can choose the wrong magnetic order, or give one to a crystal that really has none."], "values": {"sites": {"Sn": {"isomer_shift_mm_per_s": 3.9, "quadrupole_splitting_mm_per_s": -0.12, "Vzz_1e21_V_per_m2": 1.34, "asymmetry": 0.59, "Vzz_axis": "towards a neighbouring S", "contact_hyperfine_field_T": null}}}, "structure": {"cell": {"a": 6.904, "b": 4.053, "c": 7.175, "beta": 109.34}, "sites": [["Na", "1a", 0, 0, 0], ["Na", "1f", 0, 0.5, 0.5], ["Np", "1e", 0.5, 0.5, 0], ["Sn", "1g", 0.5, 0, 0.5], ["S", "2m", 0.272, 0, 0.7682], ["S", "2n", 0.2717, 0.5, 0.2354]], "relaxed_in": "r²SCAN", "starting_structure": "a calculated one from the Alexandria database"}, "ground_state": {"method": "r²SCAN", "program": "dft", "energy_above_hull_meV_per_atom": 37, "magnetic_order": "antiferromagnetic"}, "notes_on_the_results": {"notes": ["At Sn the calculation gives a contact hyperfine field of zero.", "By Löwdin's projections, Sn's valence shell holds 1.88 s and 1.61 p electrons, of which the p orbital along the axis of Vzz holds 0.53 electrons, and the two across it 0.54 each on average. These counts move charge from anions to cations, so they compare only between sites with like neighbours, and to about 0.03 electron. In our tests an imbalance of under 0.2 electron followed the gradient poorly. In a few test crystals an s electron was worth about +3.6 mm/s of shift, and a p electron −0.4."]}, "run_times": {"this_property": ["r²SCAN single point with electric field gradients (16 atoms, 112 k-points, spin-polarised): 74 s on 16 vCPUs (Intel Xeon).", "r²SCAN single point (16 atoms, 112 k-points, spin-polarised): 2.0 min on 16 vCPUs (Intel Xeon).", "Together these used 52 vCPU-minutes."]}}